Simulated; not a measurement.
{"formula": "AgInSe0.75S1.25", "space_group": "I-42d", "property": "random alloy", "of": {"alloy": "AgIn(Se1-xSx)2", "x": 0.625}, "method": {"name": "r²SCAN+rVV10 on a special quasirandom cell of 96 atoms, at 0 K and without the entropy of mixing; the gap is HSE06's without spin–orbit coupling, self-consistent on one k-point, plus what a dense mesh adds in the end members, and with degenerate band edges averaged", "program": "The DFT code, and icet 4.0 for the arrangement", "known_error": "In our tests on 14 alloys of tetrahedral semiconductors, the gap (with spin–orbit coupling, where that was calculated) was on average 0.2 eV narrower than the measured one (mostly at low temperature); outside the nitrides the bowing was on average 0.1 eV off, and usually too small; and six alloys' interaction parameters lay on average 0.03 eV from those fitted to phase diagrams, usually above."}, "notes": ["The gap with spin–orbit coupling is HSE06's, less the 0.02 eV that the coupling takes from the end members' gaps in r²SCAN+rVV10, in proportion.", "The distances are means over each shared site's 4 nearest atoms.", "The formation energy is relative to fcc Ag, fcc In, orthorhombic S₈ and trigonal Se."], "structure": {"cell": {"a": 5.957, "c": 11.452}, "sites": [["Ag", "4a", 0, 0, 0], ["In", "4b", 0, 0, 0.5], [{"Se": 0.375, "S": 0.625}, "8d", 0.2581, 0.25, 0.125]], "relaxed_in": "r²SCAN+rVV10", "starting_structure": "one between the relaxed AgInSe2 and AgInS2, both begun in the structure of AgInSe2, which is a measured one from the Crystallography Open Database"}, "values": {"band_gap_eV": 1.27, "band_gap_with_spin_orbit_eV": 1.25, "gap_type": "direct", "valence_top_at": "Γ", "conduction_bottom_at": "Γ", "bowing_at_this_x_eV": 0.02, "end_members_gaps_in_this_structure_eV": {"AgInSe2": 0.93, "AgInS2": 1.48}, "mixing_energy_meV_per_atom": 2.2, "interaction_parameter_eV_per_shared_site": 0.019, "formation_energy_eV_per_atom": -0.531, "density_g_per_cm3": 5.26, "volume_Å3_per_atom": 25.4, "volume_above_vegards_law_percent": -0.3, "mean_nearest_neighbour_distances_Å": {"Ag–Se": 2.66, "Ag–S": 2.53, "In–Se": 2.58, "In–S": 2.48}}, "ground_state": {"method": "r²SCAN+rVV10", "program": "dft", "energy_above_hull_meV_per_atom": 7}, "notes_on_the_results": {"notes": ["Among measured and predicted phases the hull is of AgIn5S8 (F-43m), Ag2Se (P2_12_12_1) and AgInSe2 (I-42d), and lies 5 meV per atom below the end members in this structure, from which the mixing energy is taken.", "The structure is the supercell's average, in AgInSe2's symmetry, and the atoms lie up to 0.29 Å from its sites. A learned potential took the relaxation's first steps, and DFT finished it."]}, "run_times": {"this_property": ["r²SCAN+rVV10 single point, 5 runs (8 atoms): from 6 s (75 k-points, spin-polarised, light settings) to 20 s (200 k-points) on 4 vCPUs, summing to 59 s.", "r²SCAN+rVV10 relaxation (8 atoms, 75 k-points, 5 steps): 15 s on 4 vCPUs (Intel Xeon 6975P-C).", "r²SCAN+rVV10 single point with band energies, 3 runs (8 atoms, 5×5×5 k-mesh): from 12 s to 35 s (both of those: bands at 3 k-points) on 4 vCPUs, summing to 62 s.", "The learned potential PET-MAD, first guess at the structure, which DFT may not use (8 atoms): 17 s on 4 vCPUs (AMD EPYC).", "r²SCAN+rVV10 single point, 5 runs (8 atoms): from 9 s (75 k-points, spin-polarised) to 14 s (96 k-points) on 4 vCPUs (AMD EPYC), summing to 55 s.", "r²SCAN+rVV10 relaxation (8 atoms, 5×5×5 k-mesh, 5 steps): 14 s on 4 vCPUs (AMD EPYC).", "r²SCAN+rVV10 relaxation (96 atoms, 2×2×2 k-mesh, 5 steps): 2.4 min on 16 vCPUs (AMD EPYC).", "r²SCAN+rVV10 single point with band energies, 4 runs (8 atoms): from 7 s (12 k-points, bands at 1 k-point) to 17 s (147 k-points, bands at 70 k-points) on 4 vCPUs (AMD EPYC), summing to 41 s.", "r²SCAN+rVV10 single point with band energies (96 atoms, 1 k-point, bands at 1 k-point): 29 s on 16 vCPUs (AMD EPYC).", "The learned potential PET-MAD, relaxations of the shaken end members, with the choice of their supercell (96 atoms): 3.4 min on 4 vCPUs (AMD EPYC).", "HSE06 single point with band energies, 4 runs (8 atoms, bands at 1 k-point): from 12 s to 17 s (both of those: 75 k-points) on 16 vCPUs (AMD EPYC), summing to 58 s.", "icet and the learned potential PET-MAD, search for a special quasirandom structure, and its relaxation to start DFT from (96 atoms): 67 s on 4 vCPUs (AMD EPYC).", "r²SCAN+rVV10+SOC single point with band energies, 2 runs (8 atoms, 12 k-points, bands at 1 k-point): 14 to 22 s each on 4 vCPUs (AMD EPYC).", "HSE06 single point with unfolded bands (96 atoms, 1 k-point, bands at 1 k-point): 19 min on 32 vCPUs (AMD EPYC).", "Together these used 12 vCPU-hours.", "Its runs, timed or not, include those on its pure end members."]}}